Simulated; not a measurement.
{"formula": "MgBeTe2", "space_group": "I-42d", "property": "electric field gradients and quadrupole couplings", "method": {"name": "r²SCAN+rVV10", "program": "dft", "known_error": "In our tests on 74 crystals, 83 quadrupole couplings of various elements lay typically 10% from the measured ones, and within 25% four times in five, though small ones can be far off."}, "notes": ["The gradients are for atoms at rest. Vzz is the tensor's principal value of largest size. A coupling is the size of eQVzz/h, for the isotope's tabulated quadrupole moment Q (Stone, IAEA, INDC(NDS)-0833, 2021).", "Spin–orbit coupling is left out, which can move the gradients at and beside Te. In our tests it moved some heavy elements' by next to nothing, and Bi's in Bi₂Se₃ by over half.", "The remaining notes are on the crystal's structure and ground state.", "The gap in r²SCAN+rVV10 is typically 20 to 30% too narrow, by our tests.", "With spin–orbit coupling a gap in r²SCAN+rVV10 is usually too narrow, so it needn't be nearer the real one than the gap without."], "structure": {"cell": {"a": 6.129, "c": 11.684}, "sites": [["Mg", "4a", 0, 0, 0], ["Be", "4b", 0, 0, 0.5], ["Te", "8d", 0.294, 0.25, 0.125]], "relaxed_in": "r²SCAN+rVV10", "starting_structure": "a calculated one, made by putting other elements into a structure from the Materials Project or the Crystallography Open Database and relaxing it with the learned potential PET-OMat"}, "values": {"sites": {"Mg": {"Vzz_1e21_V_per_m2": 0.62, "asymmetry": 0.0, "Vzz_axis": "along c", "isotope": "25Mg", "quadrupole_coupling_size_MHz": 2.98, "highest_NQR_line_MHz": 0.893}, "Be": {"Vzz_1e21_V_per_m2": -0.02, "asymmetry": 0.0, "isotope": "9Be", "quadrupole_coupling_size_MHz": 0.026, "highest_NQR_line_MHz": 0.013}, "Te": {"Vzz_1e21_V_per_m2": -9.13, "asymmetry": 0.76}}}, "ground_state": {"method": "r²SCAN+rVV10", "program": "dft", "energy_above_hull_meV_per_atom": 38, "magnetic_order": "none"}, "run_times": {"this_property": ["r²SCAN+rVV10 single point with electric field gradients (8 atoms, 200 k-points): 14 s on 4 vCPUs (AMD EPYC)."]}}